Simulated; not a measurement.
{"formula": "RbGeNbS5", "space_group": "P-1", "property": "band gap", "method": {"name": "HSE06, without phonons or spin–orbit coupling, but for the values that name the coupling", "program": "dft", "known_error": "In our tests on 150 semiconductors to which it gave 1 to 4 eV, HSE06 missed the measured gap by 0.3 eV on average, and was up to about 1 eV too narrow in ionic ones."}, "values": {"band_gap_eV": 1.54, "gap_type": "direct", "valence_top_at": "Γ", "conduction_bottom_at": "Γ", "least_direct_gap_eV": 1.54, "band_gap_with_spin_orbit_eV": 1.53}, "structure": {"cell": {"a": 7.049, "b": 7.001, "c": 8.95, "alpha": 70.77, "beta": 78.67, "gamma": 74.73}, "sites": [["Rb", "2i", 0.0814, 0.373, 0.3162], ["Ge", "2i", 0.4806, 0.7074, 0.3781], ["Nb", "2i", 0.2628, 0.9597, 0.994], ["S", "2i", 0.0648, 0.7626, 0.969], ["S", "2i", 0.1952, 0.8813, 0.2943], ["S", "2i", 0.2718, 0.1349, 0.7001], ["S", "2i", 0.4292, 0.2511, 1.002], ["S", "2i", 0.4362, 0.6152, 0.6471]], "relaxed_in": "r²SCAN+rVV10", "starting_structure": "a calculated one from the Open Quantum Materials Database"}, "ground_state": {"method": "r²SCAN+rVV10", "program": "dft", "energy_above_hull_meV_per_atom": 17, "band_gap_eV": 1.1, "magnetic_order": "none"}, "notes_on_the_results": {"notes": ["The gap with spin–orbit coupling is HSE06's, less the 0.01 eV that the coupling takes from the gap in r²SCAN on this structure."]}, "run_times": {"this_property": ["HSE06 single point with band energies (16 atoms, 48 k-points, bands at 5 k-points): 38 s on 32 vCPUs (Intel Xeon).", "r²SCAN single point (16 atoms, 24 k-points): 16 s on 4 vCPUs (Intel Xeon).", "r²SCAN single point (16 atoms, 120 k-points): 18 s on 16 vCPUs (Intel Xeon).", "r²SCAN single point with band energies, 2 runs (16 atoms, 24 k-points): 12 s (bands at 31 k-points) and 23 s (bands at 104 k-points) on 16 vCPUs (Intel Xeon).", "r²SCAN+SOC single point with band energies (16 atoms, 24 k-points, with a search for the band edges over many further k-points): 26 s on 16 vCPUs (Intel Xeon).", "Together these used 42 vCPU-minutes.", "Of these, the runs added for a study of the band edges with spin–orbit coupling (methods run: r²SCAN, r²SCAN+SOC) used 22 vCPU-minutes.", "A calculation may also rest on runs that weren't added for it."]}}